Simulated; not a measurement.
{"film": "amorphous In–Ga–Zn oxide (In:Ga:Zn = 3:1:1)", "defect": "one added H", "method": "Plane-wave PAW DFT in VASP 6.6.1, with the potentials In_d, Ga_d_GW, Zn, O and H, at 450 eV, in a periodic amorphous cell of about 72 metal atoms, made self-consistent at the one k-point (¼, ¼, ¼). Each run begins with a rough one in PBEsol, which in a charged cell gives a BRMIX warning, as it starts from neutral atoms. Every run is a single point at a structure that r²SCAN relaxed in our DFT code, in a cell that a learned potential had quenched. A defect's structure is a minimum from a search about one site. It needn't be the lowest there, nor its charge the stable one. The cell has one defect for about 100 O, and a uniform background cancels any charge. Its O are matched to the perfect film's by the least movement, which also names any vacant site, and a distance from the defect is from the nearest of that site and its H. r²SCAN and LAK are meta-GGAs, and HSE06 is a screened hybrid. A quadrupole coupling, as NMR sees it, is C_Q = eQV_zz/h, where V_zz is the largest principal value in size of the electric field gradient at the nucleus, with the atoms at rest and no spin. η is that tensor's asymmetry, from 0 to 1, and near 1 the sign of C_Q means little. Q is 2.85783 for ²H, −25.58 for ¹⁷O, 772 for ¹¹⁵In, 107 for ⁷¹Ga and 122 for ⁶⁷Zn, in mb (Pyykkö, Mol. Phys. 116, 1328, 2018), the last good to 8%. The cores are frozen, so their polarisation is left out. The atoms described are any H, any hydroxyl's O, the nearest metal to any H on metal and, where electrons are trapped, the nearby metal or pair of metals whose spheres gain most s electrons in r²SCAN. Beside an H, those must also match the metals that hold the electrons in our DFT code. If that leaves no O or no metal, the most changed one is added, which is that within 4 Å whose 1s level the defect moves most, up or down. In, Ga and Zn count as bonded to O within 2.65, 2.35 and 2.5 Å, and to H within 2.45, 2.2 and 2.25, and H to O within 1.3.", "film's_making": "The film is modelled by 8 cubic, periodic and stoichiometric cells of 168 atoms, with no surface and no hydrogen of their own. A learned potential cooled each from a melt, at 10 K/ps from 1,900 to 700 K, at no pressure. r²SCAN relaxed the cells to zero pressure, though a cube keeps a shear stress of about 1 GPa, and aged them: it put a vacancy (neutral, and +2) or a proton at each O, or a hydride beside each metal atom, relaxed, undid that and relaxed again, and kept any form that was over 0.04 eV lower with no O–O or metal–metal bond. A wider search can still find lower ones. A sputtered or ALD film isn't made so, and its structure may differ.", "known_errors": "Against PySCF's r²SCAN with all electrons in 11 small molecules, the gradients at In, Ga and Zn were on average 10 to 12% too small with the usual potentials, and 2 to 4% with semicore ones, which free the next s and p shells. With either they were about 4% too small at O, and 3% too large at H. In four cells of amorphous InGaZnO₄, semicore potentials raised In's by 10%, Ga's by 9% and Zn's by 4%. No value here is corrected for that. In five defects' cells with the usual potentials, a cutoff of 600 eV or four k-points moved an element's in r²SCAN by under 1% on average. No larger cell was tried, and no second code has repeated a film.", "lab_check": "Against seven measured couplings of Zn, Ga and O in crystalline oxides and hydroxides, r²SCAN's median miss was 20%, which misses our bar of 15%, LAK's 20% and HSE06's 18%. r²SCAN's were 20 to 26% too small at three Ga, 43% at the one Zn, and up to 17% too large at three O. With semicore potentials, which we tried afterwards, its median miss was 18%. We found none at In or H, or in a film.", "series": "Quadrupole couplings: added H atoms in amorphous In–Ga–Zn oxide (In:Ga:Zn = 3:1:1)", "cell": {"name": "cell 5, site 126", "atoms_with_no_defect": "In42 Ga14 Zn14 O98", "side_Å": 13.07, "film's_density_g/cm³": 6.27}, "charge": "−1", "hydrogen_is": "H on metal", "atoms_within_4_Å_of_the_defect_or_described_below,_by_their_numbers_in_this_cell,_xyz_in_Å": "H 168: 0.00 0.00 0.00; In 28: -1.47 -0.83 -0.87; In 36: 1.36 0.76 -1.26; O 73: -0.36 0.23 -2.47; O 132: 2.24 -1.07 -0.67; O 76: -0.04 1.30 2.23; O 70: -1.85 -1.43 1.13; O 151: 0.08 2.52 -0.76; Zn 60: -1.41 -0.02 2.30; Ga 51: -0.15 2.67 1.04; O 124: -2.71 1.08 -1.15; O 158: -0.46 -2.75 -1.73; O 155: 0.93 -2.92 1.34; In 25: 1.38 -2.98 -0.69; In 22: -1.24 2.19 -2.35; O 126: 2.71 2.35 -0.72; In 41: -0.96 -2.92 2.30; In 30: 1.84 1.56 3.03; O 117: -3.18 -1.98 -1.29; O 163: -1.83 3.43 0.87; O 147: -0.64 -1.29 3.73", "about_this_form": ["This form came from a search for H on metal, which usually isn't the lowest at this charge: in r²SCAN a hydroxyl beside a metal–metal bond is often lower."], "nuclei": [{"nucleus": "²H of atom 168", "is": "an H on metal", "neighbours_(and_how_many_O_each_metal_has)": "In at 1.90 Å (5 O), In at 2.00 Å (5 O); nearest O at 2.51 and 2.57 Å", "C_Q_MHz": {"r²SCAN": 0.036, "LAK": 0.038, "HSE06": 0.038}, "η": {"r²SCAN": 0.65, "LAK": 0.65, "HSE06": 0.64}}, {"nucleus": "¹⁷O of atom 70", "is": "the most changed O within 4 Å", "neighbours_(and_how_many_O_each_metal_has)": "Zn at 1.89 Å (4 O), In at 2.09 Å (5 O), In at 2.12 Å (5 O)", "from_the_defect_Å": 2.6, "in_the_perfect_film": "Zn at 1.89 Å (4 O), In at 2.03 Å (5 O), In at 2.12 Å (5 O)", "moved_from_there_Å": 0.53, "in_the_perfect_film_in_r²SCAN": {"C_Q_MHz": -5.18, "η": 0.96}, "C_Q_MHz": {"r²SCAN": 3.66, "LAK": 3.31, "HSE06": 3.9}, "η": {"r²SCAN": 0.85, "LAK": 0.88, "HSE06": 0.86}}, {"nucleus": "¹¹⁵In of atom 28", "is": "the nearest metal to an H on metal", "neighbours": "O at 2.10, 2.12, 2.22, 2.29 and 2.33 Å; H at 1.90 Å; nearest metal In at 3.25 Å", "from_the_defect_Å": 1.9, "in_the_perfect_film": "O at 2.03, 2.07, 2.10, 2.25 and 2.27 Å; nearest metal In at 3.26 Å", "moved_from_there_Å": 0.23, "in_the_perfect_film_in_r²SCAN": {"C_Q_MHz": -216, "η": 0.66}, "C_Q_MHz": {"r²SCAN": 289, "LAK": 287, "HSE06": 303}, "η": {"r²SCAN": 0.66, "LAK": 0.66, "HSE06": 0.66}}], "other_atoms_within_4_Å": {"columns": "the atom (and its neighbours), its distance from the defect in Å, C_Q in MHz in the perfect film in r²SCAN, the same here in r²SCAN, LAK and HSE06, and η here in r²SCAN", "rows": ["In 36 (5 O and 1 H, was 6 O) 2.00 244 187 184 197 0.19", "O 73 (In3Zn) 2.51 -2.13 1.02 1.00 1.07 0.47", "O 132 (In2Ga) 2.57 5.59 -5.21 -4.97 -5.41 0.96", "O 76 (InGaZn) 2.58 5.11 5.51 5.08 5.76 0.27", "O 151 (In3Ga, was In2Ga) 2.64 4.46 -3.30 -3.17 -3.40 0.44", "Zn 60 (4 O) 2.70 22.5 26.6 26.9 26.9 0.80", "Ga 51 (4 O) 2.87 -16.7 -19.7 -19.6 -20.5 0.75", "O 124 (In3Zn) 3.14 1.55 -1.65 -1.65 -1.63 0.71", "O 158 (In3Ga) 3.28 3.65 3.79 3.60 3.93 0.57", "O 155 (In3) 3.35 3.91 3.99 3.64 4.24 0.55", "In 25 (5 O) 3.35 171 155 153 165 0.46", "In 22 (6 O) 3.44 -265 -214 -214 -223 0.36", "O 126 (In3Zn, was In3) 3.66 4.72 -4.08 3.81 -4.31 0.96", "In 41 (5 O) 3.83 208 117 116 119 0.21", "In 30 (5 O) 3.87 272 249 248 262 0.35", "O 117 (In3) 3.96 5.48 5.45 5.05 5.74 0.29", "O 163 (In2Ga2) 3.98 2.31 2.37 2.31 2.39 0.60", "O 147 (In2GaZn) 4.00 3.04 2.69 2.50 2.86 0.70"]}, "run_times": ["r²SCAN ground state, with core levels and field gradients, in VASP, 2 runs (168 to 169 atoms): 821 to 1,169 s each on 16 vCPUs (AMD EPYC).", "LAK ground state, with core levels and field gradients, in VASP (169 atoms): 534 s on 16 vCPUs (AMD EPYC).", "HSE06 ground state, with core levels and field gradients, in VASP (169 atoms): 3,151 s on 16 vCPUs (AMD EPYC)."]}